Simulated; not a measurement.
{"property": "formation energy and charge levels of a defect in a 2D semiconductor or insulator", "host": "monolayer MoS₂ (2H)", "formula": "MoS2", "defect": "a vacancy on a site of S", "symbol": "v_S", "series": ["Atoms on a site of S, in monolayer MoS₂, with what is put in changing", "Monolayers with a vacancy on the site of an anion, with the host changing", "v_S in monolayer MoS₂, with the biaxial strain changing"], "method": "Plane-wave PAW DFT in our DFT code, on a free-standing monolayer that repeats only in its plane, with no symmetry and no vibrations. r²SCAN+rVV10 made 58 rough relaxations in a cell of 48 sites at one k-point, from different sites, remade bonds, random moves and net spins, and from the lowest neutral shapes among 120 relaxations in the learned potential PET-MAD and in another. r²SCAN+rVV10 relaxed the lowest few at each charge in the main cell of 108 sites at Γ, and HSE06, which has no dispersion here, relaxed the lowest few of those, and each charge's shape at the next. r²SCAN+rVV10 also tried HSE06's lowest. rev-vdW-DF2 relaxed only r²SCAN+rVV10's lowest, or failing that HSE06's. Each of these three functionals has its own lattice, which is held. Forces were brought under 0.025 eV/Å. The charges from −2 to +2 were tried. The screened hybrid is a single point on HSE06's structure. It is r²SCAN with a share of exact exchange that follows the sheet's calculated screening, from 6% at short range to 100% at long range. Spin–orbit coupling is only in the values that name it, which are single points with any moment along the normal. Each listed charge's lowest state in the main cell was tested by our DFT code's search for lower electronic states. A charged cell is corrected to a lone defect by our own form of the dielectric-slab correction (after Komsa and others, Phys. Rev. X 4, 031044), with r²SCAN+rVV10's static polarisabilities and the far atoms' potentials. The large cell has 243 sites.", "lab_check_and_known_error": "This kind missed its lab check for levels, sites and ionisation energies, and passed it for the type of doping. The levels were measured by tunnelling in Mo and W dichalcogenides on substrates, while these sheets are free, and are themselves uncertain by 0.1 to 0.35 eV. With spin–orbit shifts added, HSE06's one-electron levels missed 21 measured depths by 0.30 eV on average (14% of the gap, against a mark of 10%), mostly by being shallower, and ordered 87% of clearly different pairs rightly. Its charge transition levels missed 12 by 0.29 eV (15%), the screened hybrid's by 0.27 (14%), and both ordered only 55% rightly. HSE06 had the measured type of doping in 24 of 26 cases, and the site, shape or spin in 10 of 14, some of them measured on thicker crystals, and two hosts' ionisation energies missed by 3% on average. Before doubtful measurements were set aside those were 25 of 29, 10 of 15 and, for three hosts, 6%. No formation energy was checked against a measurement. In r²SCAN+rVV10, and mostly in Mo and W dichalcogenides, a cell about twice as large moved formation energies and levels by 0.02 eV on average (under 1% of the mean energy or gap), though a shallow carrier's can move by 0.2. In that functional VASP repeated 49 formation energies to 0.02 eV on average (0.7% of their mean size), and 99 levels to under 0.01 eV (0.3% of the gap). In 59 cases from across this kind, a search with three times the starts found an HSE06 state that was over 0.1 eV lower (4% of a typical gap) at 10 of 195 charges, by up to 0.85 eV, though at none in a Mo or W dichalcogenide.", "definitions": "A defect counts as named while its guests stay near their sites and no other atom leaves its own by most of a bond. Other defects of the same atoms, such as swaps, weren't searched in full. Charge transition levels are thermodynamic, between the lowest shapes and spins found at each charge, and include the weakly screened energy of charging a sheet in vacuum. Of the band gaps, only the screened hybrid's and G₀W₀'s have that energy too, so a level just beyond another method's edge (a negative depth) can be inside a free sheet's gap. The screened hybrid's depths can be a few tenths of an eV too large, as its gap is mostly wider than G₀W₀'s and lacks spin–orbit coupling. A substrate or a dielectric would narrow the gap, and make donors and acceptors shallower. A carrier spreads over the cell if its mean weight on the outer half of the atoms is over 60% of that on all. A charge that is only such a carrier isn't counted, and a method that doesn't hold a charge has no value for its levels. A defect that is positive at mid-gap acts as a donor, and one that is negative as an acceptor, while a neutral one may still be a deep trap. There two charges are given where a level lies within 0.1 eV, and a neutral defect's spread carrier counts as given up. The screening length is 2π times the in-plane polarisability. One-electron levels are Kohn–Sham eigenvalues above that method's valence band, aligned by the far atoms with no charge correction. They're among the ten bands on either side of the last filled one, less those that spread over the cell. Without spin or spin–orbit coupling each holds two electrons. HSE06's solid reservoirs have r²SCAN+rVV10's cells, which are scaled to its own minimum unless they hold layers, chains or molecules. In a limit that is rich in one of the host's elements, the monolayer sets the other's, and no further compound is considered. A method in which the monolayer is unstable against its elements has no such limits. Heights count from the bent sheet, and nearest atoms are in Å from the defect's middle, with z along the normal. Moments are Hirshfeld's. A small v is a vacancy.", "notes": ["At the charge +2, HSE06 didn't hold a further hole at the defect.", "In r²SCAN+rVV10 the level to the charge -2 lies well inside the conduction band, and isn't listed.", "In the screened hybrid the charge +1 is stable over less than 0.15 eV, which is within the method's error."], "host_values": {"lattice_constants_Å": {"HSE06": [3.15], "r²SCAN+rVV10": [3.172], "rev-vdW-DF2": [3.17]}, "bonds_in_HSE06_Å": {"Mo–S": [2.39]}, "band_gap_eV": {"HSE06": 2.22, "screened hybrid": 2.75, "r²SCAN+rVV10": 1.77, "rev-vdW-DF2": 1.73, "r²SCAN+rVV10 with spin–orbit coupling": 1.73, "G₀W₀ from r²SCAN, on HSE06's structure": 2.49}, "valence_band_from_the_vacuum_eV": {"HSE06": -6.38, "screened hybrid": -6.66, "r²SCAN+rVV10": -6.16, "rev-vdW-DF2": -6.16, "r²SCAN+rVV10 with spin–orbit coupling": -6.12}, "static_screening_length_in_r²SCAN+rVV10_Å": 42.2, "formation_energy_eV_per_formula_unit": {"HSE06": -2.92, "r²SCAN+rVV10": -2.78, "rev-vdW-DF2": -2.68}}, "formation_energy_when_neutral_eV": {"from α-S": {"HSE06": 2.91, "r²SCAN+rVV10": 2.96, "rev-vdW-DF2": 2.83, "r²SCAN+rVV10 in the large cell": 2.96}, "Mo-rich": {"HSE06": 1.45, "r²SCAN+rVV10": 1.57, "rev-vdW-DF2": 1.49}, "S-rich": {"HSE06": 2.91, "r²SCAN+rVV10": 2.96, "rev-vdW-DF2": 2.83}}, "charge_with_the_Fermi_level_at_mid_gap": {"HSE06": "0", "screened hybrid": "0", "r²SCAN+rVV10": "0", "rev-vdW-DF2": "0"}, "charges_stable_within_the_gap": {"HSE06": [0, -1], "screened hybrid": [1, 0, -1]}, "charge_transition_levels": [{"transition": "(+1/0)", "from_the_vacuum_eV": {"HSE06": -6.52, "screened hybrid": -6.52}, "above_the_valence_band_eV": {"HSE06": -0.15, "screened hybrid": 0.13}, "below_the_conduction_band_eV": {"HSE06": 2.37, "screened hybrid": 2.62}}, {"transition": "(0/-1)", "from_the_vacuum_eV": {"HSE06": -4.62, "screened hybrid": -4.6, "r²SCAN+rVV10": -4.6, "rev-vdW-DF2": -4.55, "r²SCAN+rVV10 with spin–orbit coupling": -4.6, "r²SCAN+rVV10 in the large cell": -4.6}, "above_the_valence_band_eV": {"HSE06": 1.75, "screened hybrid": 2.06, "r²SCAN+rVV10": 1.56, "rev-vdW-DF2": 1.61, "r²SCAN+rVV10 with spin–orbit coupling": 1.53, "r²SCAN+rVV10 in the large cell": 1.56}, "below_the_conduction_band_eV": {"HSE06": 0.47, "screened hybrid": 0.69, "r²SCAN+rVV10": 0.21, "rev-vdW-DF2": 0.12, "r²SCAN+rVV10 with spin–orbit coupling": 0.2, "r²SCAN+rVV10 in the large cell": 0.21}}], "agreement_of_the_methods": "HSE06, r²SCAN+rVV10 and rev-vdW-DF2 agree on the sign of the formation energy from the elements, and span 0.13 eV, or 4% of the largest. HSE06, screened hybrid, r²SCAN+rVV10 and rev-vdW-DF2 agree on its charge at mid-gap. From the vacuum, the 2 functionals' (+1/0) levels span 0.00 eV, or 0% of HSE06's gap. From the vacuum, the 4 functionals' (0/-1) levels span 0.07 eV, or 3% of HSE06's gap.", "states": [{"charge": 1, "method": "HSE06", "net_spin_μB": 1, "structure": "A site of S is empty, and around it Mo–Mo is 3.15 Å, against 3.15 Å in the perfect sheet.", "largest_moments_μB": ["Mo 0.22", "Mo 0.22", "Mo 0.22"], "one_electron_levels_in_the_gap_eV": {"HSE06": ["1.39 (×2): up, empty, 70% on Mo, 30% on S", "0.48: down, empty, 68% on Mo, 32% on S", "1.74 (×2): down, empty, 70% on Mo, 30% on S"]}, "charge_correction_eV": 0.76, "nearest_atoms": ["Mo 0.00 -1.82 -0.07", "Mo -1.57 0.91 -0.07", "Mo 1.57 0.91 -0.07", "S -1.55 2.67 1.51", "S 1.54 -2.68 1.51", "S 3.09 0.00 1.51", "S 1.55 2.68 1.51", "S -3.09 0.00 1.51", "S -1.54 -2.68 1.51", "S 0.00 0.00 -1.57"]}, {"charge": 0, "method": "HSE06", "net_spin_μB": 0, "structure": "A site of S is empty, and around it Mo–Mo is 3.04 Å, against 3.15 Å in the perfect sheet.", "one_electron_levels_in_the_gap_eV": {"HSE06": ["0.05: filled, 63% on Mo, 37% on S", "1.83 (×2): empty, 71% on Mo, 29% on S"], "r²SCAN+rVV10 with spin–orbit coupling": ["1.28 (×2): empty", "1.33 (×2): empty"]}, "nearest_atoms": ["Mo 0.00 -1.76 -0.11", "Mo 1.52 0.88 -0.11", "Mo -1.52 0.88 -0.11", "S 1.52 2.65 1.49", "S 1.53 -2.64 1.49", "S 3.05 0.00 1.49", "S -3.05 0.00 1.48", "S -1.53 -2.64 1.49", "S -1.52 2.65 1.48", "S 0.00 0.00 -1.67"]}, {"charge": -1, "method": "HSE06", "net_spin_μB": 1, "structure": "A site of S is empty, and around it Mo–Mo is 3.05 (×2) and 3.17 Å, against 3.15 Å in the perfect sheet.", "largest_moments_μB": ["Mo 0.60", "Mo 0.60", "Mo -0.27", "Mo -0.08"], "one_electron_levels_in_the_gap_eV": {"HSE06": ["0.09: up, filled, 68% on Mo, 32% on S", "0.97: up, filled, 71% on Mo, 29% on S", "2.18: up, empty, 76% on Mo, 24% on S", "0.32: down, filled, 69% on Mo, 31% on S", "2.18: down, empty, 76% on Mo, 24% on S"], "r²SCAN+rVV10 with spin–orbit coupling": ["0.02: filled", "0.11: filled", "0.28: filled", "1.06: filled", "1.63: empty", "1.67: empty"]}, "charge_correction_eV": 0.76, "nearest_atoms": ["Mo 0.00 -1.74 -0.11", "Mo 1.58 0.86 -0.15", "Mo -1.59 0.87 -0.15", "S 1.54 -2.63 1.48", "S -1.54 -2.63 1.48", "S 1.54 2.63 1.46", "S -1.54 2.63 1.46", "S 3.08 -0.01 1.48", "S -3.08 -0.01 1.48", "S 0.00 0.01 -1.68"]}], "run_times": ["r²SCAN+rVV10 single point in our DFT code (48 atoms): 16 s on 4 vCPUs (AMD EPYC).", "r²SCAN+rVV10 rough relaxations of the search, up to eight in turn, in our DFT code, 16 runs (47 atoms): 15 to 465 s each on 4 vCPUs (AMD EPYC, Intel Xeon).", "relaxations with a learned potential, and not DFT (47 atoms): 10 s on one shared H100.", "relaxations with the learned potential PET-MAD, and not DFT (47 atoms): 123 s on 16 vCPUs (AMD EPYC).", "r²SCAN+rVV10 single point in our DFT code, 4 runs (107 to 108 atoms): 24 to 67 s each on 16 vCPUs (AMD EPYC).", "r²SCAN+rVV10 relaxation in our DFT code, 8 runs (107 atoms): 29 to 197 s each on 16 vCPUs (AMD EPYC, Intel Xeon).", "HSE06 single point in our DFT code (108 atoms): 13 s on one H200.", "HSE06 relaxation in our DFT code, 3 runs (107 atoms): 14 to 16 s each on one H200.", "HSE06 relaxation in our DFT code (107 atoms): 217 s on 16 vCPUs (AMD EPYC).", "HSE06 search for a lower electronic state in our DFT code, 2 runs (107 atoms): 31 to 43 s each on one H200.", "screened hybrid single point in our DFT code (108 atoms): 22 s on one H200.", "screened hybrid single point with a search for a lower electronic state in our DFT code, 2 runs (107 atoms): 32 to 75 s each on one H100.", "rev-vdW-DF2 single point in our DFT code (108 atoms): 21 s on 16 vCPUs (AMD EPYC).", "rev-vdW-DF2 relaxation with a search for a lower electronic state in our DFT code, 3 runs (107 atoms): 35 to 107 s each on 16 vCPUs (AMD EPYC).", "HSE06 search for a lower electronic state in our DFT code (107 atoms): 38 s on one H100.", "r²SCAN+rVV10 search for a lower electronic state in our DFT code, 2 runs (107 atoms): 152 to 163 s each on 16 vCPUs (AMD EPYC).", "r²SCAN+rVV10 spin–orbit single point in our DFT code (108 atoms): 10 s on one H200.", "r²SCAN+rVV10 spin–orbit single point with a search for a lower electronic state in our DFT code, 2 runs (107 atoms): 17 to 31 s each on one H200.", "r²SCAN+rVV10 single point in our DFT code (243 atoms): 14 s on one H200.", "r²SCAN+rVV10 relaxation in our DFT code (242 atoms): 14 s on one H200.", "screened hybrid single point with a search for a lower electronic state in our DFT code (107 atoms): 75 s on one H200.", "r²SCAN+rVV10 relaxation in our DFT code (242 atoms): 22 s on one H100."]}